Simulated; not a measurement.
{"formula": "Co(O2)F2", "space_group": "P2/c", "property": "a calculation that gave no result", "of": {"calculation": "magnetocrystalline anisotropy", "settings": {"functional": "r2SCAN", "self-consistent": false}}, "method": {"name": "magnetocrystalline anisotropy, for the crystal as relaxed in r²SCAN+U+rVV10 (U = 2.3 eV on Co)", "program": "dft"}, "notes": ["The remaining notes are on the crystal's structure and ground state.", "A non-collinear magnetic order, of which none was calculated, may be lower.", "In our tests on oxides, the gap in r²SCAN with a U missed measured ones by 0.5 eV on average, and was about as often too wide as too narrow.", "r²SCAN+U+rVV10 can choose the wrong magnetic order, or give one to a crystal that really has none."], "caution": "The crystal's structure or ground state is in some doubt; see the notes after the results.", "structure": {"cell": {"a": 7.943, "b": 3.14, "c": 5.45, "beta": 90.67}, "sites": [["Co", "2e", 0, 0.2494, 0.25], ["O", "4g", 0.4241, 0.3078, 0.2481], ["F", "4g", 0.1192, 0.25, 0.9187]], "relaxed_in": "r²SCAN+U+rVV10 (U = 2.3 eV on Co)", "starting_structure": "a calculated one from the Alexandria database"}, "ground_state": {"method": "r²SCAN+U+rVV10", "program": "dft", "energy_above_hull_meV_per_atom": 8, "magnetic_order": "antiferromagnetic"}, "notes_on_the_results": {"notes": ["The anisotropy is not settled, since in r²SCAN the moments shrink to 0.89 μB or less, from 2.65 in the ground state.", "The remaining notes are on the crystal's structure and ground state.", "The crystal's relaxation began in space group P-1 with 5 atoms in the primitive cell, and didn't keep that symmetry.", "The crystal holds O₂ or O₃ units that are hardly reduced. They gain from oxygen's fitted energy without having reacted, so it looks more stable than it is."]}, "run_times": {"this_calculation": ["r²SCAN single point with force-theorem magnetic anisotropy, stopped by an error (20 atoms, 40 k-points, spin-polarised): 2.9 min on 16 vCPUs (AMD EPYC).", "r²SCAN single point (20 atoms, 40 k-points, spin-polarised): 2.4 min on 16 vCPUs (AMD EPYC).", "Together these used 83 vCPU-minutes."]}}